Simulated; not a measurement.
{"formula": "CuInSnSe4", "space_group": "I-4", "property": "band gap under pressure", "method": {"name": "r²SCAN+rVV10, from cells of slightly less and more volume with the shape and atoms relaxed, at 0 K", "program": "dft", "known_error": "In our tests of r²SCAN on nine mostly stiff crystals without moments, the gap's dE/d ln V was on average 1.0 eV from the measured one and its dE/dP 7 meV per GPa, though a soft crystal's error per GPa can be many times that."}, "notes": ["The slopes leave out spin–orbit coupling, which can change them.", "The remaining notes are on the crystal's structure and ground state.", "r²SCAN+rVV10 puts Cu's and Ag's filled d levels too high, so such a compound's gap is typically 0.6 to 1.1 eV too narrow, and can close."], "caution": "Some of these results are doubtful; see the notes after them.", "values": {"gap_slope_with_pressure_meV_per_GPa": -19.7, "gap_slope_with_log_volume_eV": 0.72, "least_direct_gap_slope_with_log_volume_eV": 0.72, "hydrostatic_bulk_modulus_GPa": 36.6}, "structure": {"cell": {"a": 5.715, "c": 11.284}, "sites": [["Cu", "2a", 0, 0, 0], ["In", "2b", 0, 0, 0.5], ["Sn", "2c", 0, 0.5, 0.25], ["Se", "8g", 0.2154, 0.2548, 0.8693]], "relaxed_in": "r²SCAN+rVV10", "starting_structure": "a calculated one from the Materials Project"}, "ground_state": {"method": "r²SCAN+rVV10", "program": "dft", "energy_above_hull_meV_per_atom": 14, "band_gap_eV": 0.61, "band_gap_with_spin_orbit_eV": 0.54, "magnetic_order": "none"}, "notes_on_the_results": {"notes": ["With 2% less and more volume (steps of 0.02 in ln V), and the shape and atoms relaxed, the pressure changes by +0.76 and −0.70 GPa, which is a bulk modulus of 36.6 GPa. Each 1% of volume changes a by 0.38% and c by 0.23%.", "The r²SCAN+rVV10 gap changes by −18 meV when squeezed and by +11 meV when stretched, so dE/d ln V is 0.72 eV and dE/dP is −19.7 meV per GPa. The two sides differ, so that slope is rough.", "The gap stays direct, so the least direct gap has nearly the same slope.", "A slope of under 1 eV in the volume is within the method's error, so even its sign is unsure."]}, "run_times": {"this_property": ["r²SCAN+rVV10 relaxation in a fixed cell, 5 runs (7 atoms, 200 k-points): from 6 s (2 steps) to 17 s (4 steps) on 16 vCPUs (AMD EPYC), summing to 54 s.", "r²SCAN+rVV10 single point with band energies, 3 runs (7 atoms, 128 k-points, bands at 44 k-points): 19 to 22 s each on 4 vCPUs (AMD EPYC), summing to 63 s.", "Together these used 19 vCPU-minutes."]}}